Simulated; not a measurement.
{"formula": "AgBi2SnSe5", "space_group": "Cmc2_1", "property": "Mössbauer parameters", "of": {"nucleus": "119Sn"}, "method": {"name": "r²SCAN+rVV10", "program": "dft", "known_error": "In our tests its isomer shifts missed 27 measured ones by 0.12 mm/s on average, and its splittings were typically a quarter off, and too large for tin(II)."}, "notes": ["The parameters are for atoms at rest. Velocities are for the γ ray of 23.87 keV. The splitting has the sign of eQVzz, for the excited level's tabulated quadrupole moment Q of −132 mb (Stone, IAEA, INDC(NDS)-0833, 2021).", "The isomer shift is against CaSnO₃ or SnO₂, from the density at the nucleus by a straight line that is fitted to the measured shifts of 27 sites. How well it ranks similar crystals hasn't been tested.", "Spin–orbit coupling is left out, which can move the gradients at and beside Bi and Sn. In our tests it moved some heavy elements' by next to nothing, and Bi's in Bi₂Se₃ by over half.", "The remaining notes are on the crystal's structure and ground state.", "r²SCAN+rVV10 puts Cu's and Ag's filled d levels too high, so such a compound's gap is typically 0.6 to 1.1 eV too narrow, and can close."], "values": {"sites": {"Sn": {"isomer_shift_mm_per_s": 2.61, "quadrupole_splitting_mm_per_s": -0.02, "Vzz_1e21_V_per_m2": 0.25, "asymmetry": 0.65, "Vzz_axis": "towards a neighbouring Se"}}}, "structure": {"cell": {"a": 4.003, "b": 17.381, "c": 13.986}, "sites": [["Ag", "4a", 0, 0.061, 0], ["Bi", "4a", 0, 0.3659, 0.1876], ["Bi", "4a", 0, 0.4243, 0.792], ["Sn", "4a", 0, 0.2635, 0.43], ["Se", "4a", 0, 0.0023, 0.665], ["Se", "4a", 0, 0.1094, 0.4337], ["Se", "4a", 0, 0.2168, 0.0573], ["Se", "4a", 0, 0.2362, 0.7651], ["Se", "4a", 0, 0.4305, 0.3746]], "relaxed_in": "r²SCAN+rVV10", "starting_structure": "a calculated one from the Alexandria database"}, "ground_state": {"method": "r²SCAN+rVV10", "program": "dft", "energy_above_hull_meV_per_atom": 90, "magnetic_order": "none"}, "notes_on_the_results": {"notes": ["By Löwdin's projections, Sn's valence shell holds 1.59 s and 1.97 p electrons, of which the p orbital along the axis of Vzz holds 0.65 electrons, and the two across it 0.66 each on average. These counts move charge from anions to cations, so they compare only between sites with like neighbours, and to about 0.03 electron. In our tests an imbalance of under 0.2 electron followed the gradient poorly. In a few test crystals an s electron was worth about +3.6 mm/s of shift, and a p electron −0.4."]}, "run_times": {"this_property": ["r²SCAN+rVV10 single point with electric field gradients, 2 runs (18 atoms): 47 s (180 k-points) and 1.9 min (432 k-points) on 16 vCPUs (Intel Xeon).", "r²SCAN+rVV10 single point (18 atoms, 180 k-points): 1.7 min on 16 vCPUs (Intel Xeon).", "Together these used 70 vCPU-minutes."]}}